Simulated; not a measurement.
{"formula": "Mg3Co2Ga", "space_group": "Fd-3m", "property": "magnetic ground state among collinear orders", "method": {"name": "r²SCAN", "program": "dft", "known_error": "On metals of V to Ni other than oxides and halides in our tests, it told rightly whether a magnet has a net moment or is an antiferromagnet in 82 of 96, made strong magnets' net moments 14% too large on average, and gave moments to 13 of 22 that have no magnetic order. Its competing phases and elements may have used any of our builds. Put on one zero, their energies agreed within 0.13 meV per atom in nine of ten, but about one magnetic run in fifty ended in another state."}, "notes": ["The moments are spins alone, and a site's is that within a sphere whose radius is about 0.4 of its atom's shortest bond.", "The polarisation is averaged over about 0.1 eV.", "Moments that are too large can reverse the polarisation's sign, as they do in iron.", "r²SCAN puts the magnetic metals Cr, Fe and Co too low in energy beside many of their compounds, so one that has been made can seem unstable, most of all where that element is among its competing phases.", "In our tests r²SCAN made most magnetic metals' net moments too large, a few by over half. A weak moment can be several times too large, and even a large one may not be real."], "caution": "Some of these results are doubtful; see the notes after them.", "values": {"magnetic_order": "ferrimagnetic", "kind_of_order_is_decided_in_this_method": true, "net_moment_μB_per_formula_unit": 1.2, "magnetisation_T": 0.15, "site_moments_μB": {"Co": [1.41, -1.46], "Ga": -0.03}, "spin_polarisation_at_fermi_level_percent": 18, "list_of_orders": [{"order": "the ground state's order (spins opposed in half of the Co–Co pairs at 2.49 Å and half at 4.23 Å)", "energy_meV_per_magnetic_atom": -2.6}, {"order": "parallel spins", "energy_meV_per_magnetic_atom": 0}, {"order": "spins opposed in none of the Co–Co pairs at 2.49 Å and all at 4.23 Å", "energy_meV_per_magnetic_atom": 2.1}, {"order": "spins opposed in none of the Co–Co pairs at 2.49 Å and 3/4 at 4.23 Å", "energy_meV_per_magnetic_atom": 3.9}]}, "structure": {"origin_choice": 2, "cell": {"a": 11.515}, "sites": [["Mg", "48f", 0.4288, 0.125, 0.125], ["Co", "32e", 0.2033, 0.2033, 0.2033], ["Ga", "16c", 0, 0, 0]], "relaxed_in": "r²SCAN", "starting_structure": "a guess, made by putting other elements into another crystal's structure, and relaxing or resizing it with learned potentials"}, "ground_state": {"method": "r²SCAN", "program": "dft", "energy_above_hull_meV_per_atom": 52}, "notes_on_the_results": {"notes": ["By their coarse meshes of k-points, the list's energies can be several meV off.", "Spins are opposed in half of the Co–Co pairs at 2.55 Å.", "This is the lowest state found from 23 collinear starts. The list's distances and energies, per Co, are from rougher runs with fewer k-points, on the structure relaxed from parallel spins. With the two compared states relaxed and with the full k-points, this state lies 8.7 meV per Co below parallel spins. The list leaves out further states, from +13.1 up.", "In its magnetic order, a distortion strains the crystal by up to 1.2% and shifts atoms by up to 0.05 Å, which is averaged out in the structure that is given."]}}